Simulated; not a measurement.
{"formula": "Co8N", "space_group": "Fm-3m", "property": "plasma frequency and Fermi velocity", "method": {"name": "r²SCAN", "program": "The DFT code and BoltzTraP2 26.3.1", "known_error": "In our tests on 28 metals, its plasma frequencies missed the measured ones by 13% in the median and were mostly too high, most of all in the magnets Fe and FeSn, at 1.7 and 2.6 times the measured."}, "notes": ["BoltzTraP2 interpolated the bands from 84 irreducible k-points. The sums over the Fermi surface are at 300 K, without spin–orbit coupling. The plasma frequency is Drude's, unscreened. All electrons are taken to have one mean free path λ, which isn't calculated. Correlations that make electrons heavier are left out.", "These are the figures of the magnetic order that is given, and can change much with that order.", "The remaining notes are on the crystal's structure and ground state.", "r²SCAN can give a metal moments that are too large, or that the real one lacks, and can choose the wrong order.", "r²SCAN puts the magnetic metals Cr, Fe and Co too low in energy beside many of their compounds, so this crystal's energy above the hull may be too high."], "values": {"plasma_frequency_eV": 3.15, "rms_fermi_velocity_1e5_m_per_s": 2.16, "resistivity_times_mean_free_path_1e-16_ohm_m2": 12.7, "spin_polarisation_of_current_percent": 0}, "structure": {"cell": {"a": 7.171}, "sites": [["Co", "8c", 0.25, 0.25, 0.25], ["Co", "24e", 0.2617, 0, 0], ["N", "4a", 0, 0, 0]], "relaxed_in": "r²SCAN", "starting_structure": "a calculated one from the Open Quantum Materials Database"}, "ground_state": {"method": "r²SCAN", "program": "dft", "energy_above_hull_meV_per_atom": 86, "magnetic_order": "ferromagnetic"}, "notes_on_the_results": {"notes": ["The mean plasma frequency is 2.23 eV for the majority spin and 2.22 eV for the minority spin, which add in squares. In these sums the two spins have 0.12 and 0.71 states per eV and atom, with root-mean-square velocities of 3.95 and 1.65 × 10⁵ m/s. With one relaxation time, the current's spin polarisation is 0%."]}, "run_times": {"this_property": ["r²SCAN single point with band energies (9 atoms, 1,024 k-points, bands at 35 k-points, spin-polarised): 19 s on 4 vCPUs (AMD EPYC).", "r²SCAN single point with band energies, 2 runs (9 atoms, 1,024 k-points, spin-polarised): 9 s (bands at 84 k-points) and 17 s (bands at 320 k-points) on 16 vCPUs (AMD EPYC).", "BoltzTraP2, band interpolation and Boltzmann transport, 2 runs (9 atoms, 17 bands): 7 s (35 irreducible k-points) and 10 s (84 irreducible k-points) on 4 vCPUs (AMD EPYC).", "Together these used 9.3 vCPU-minutes."]}}